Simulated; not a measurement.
{"formula": "Bi12SiO20", "space_group": "I23", "property": "point defect", "of": {"defect": "Eu on Bi's site"}, "method": {"name": "r²SCAN supercell at one k-point, searched from several starting structures in PBEsol, relaxed in VASP, given its energies by single points in our DFT code, corrected for its size, and set against HSE06's band edges", "program": "VASP 6.6.1 for the supercells' structures, with our DFT code for their energies, our DFT code for the band edges and the permittivity, and pydefect 0.10.1 for the correction", "known_error": "Levels of a 4f shell weren't checked against measurement, but in r²SCAN Eu's lay 1.1 and 2.9 eV nearer the valence band, in two crystals, than an empirical model of spectra puts them; formation energies were 0.5 eV off for Schottky and Frenkel pairs, nearly all in halides, and a like calculation of neutral oxygen vacancies was 0.8 eV off. All those tests but the oxygen vacancies' had VASP's energies for the supercells, and not our DFT code's. The cells weren't relaxed again in our DFT code, which would usually change the energies only slightly. A capture's relaxation and emission peak are more sensitive to that."}, "notes": ["Where Eu has a partly filled d or f shell, its levels are less sure, since r²SCAN misplaces such a shell. Spin–orbit coupling is left out, though it is strong in the f shell of Eu.", "The remaining notes are on the crystal's structure and ground state.", "With spin–orbit coupling a gap in r²SCAN is usually too narrow, so it needn't be nearer the real one than the gap without."], "caution": "The crystal's structure or ground state is in some doubt; see the notes after the results.", "structure": {"cell": {"a": 10.147}, "sites": [["Bi", "24f", 0.0162, 0.1759, 0.3178], ["Si", "2a", 0, 0, 0], ["O", "8c", 0.1972, 0.1972, 0.1972], ["O", "8c", 0.4061, 0.4061, 0.4061], ["O", "24f", 0.0136, 0.3667, 0.7503]], "relaxed_in": "r²SCAN", "starting_structure": "a measured one from the Crystallography Open Database"}, "values": {"host_band_gap_eV": 3.61, "stable_charges": [0, -1], "transition_levels": [{"charges": "0/-1", "above_valence_band_eV": 2.35, "below_conduction_band_eV": 1.26}], "formation_energy_with_fermi_level_at_valence_band_top_eV": {"0": 0.81, "-1": 3.15, "-2": 7.08}, "formation_energy_with_fermi_level_in_mid_gap_eV": 0.81, "growth_for_these_energies": {"favours_the_defect": "most", "chemical_potentials_from_elements_at_0_K_eV": {"Eu": -6.41, "Bi": -1.58}, "in_equilibrium_with": ["O₂ gas at 1000 K and 1 bar", "solid Eu₃Bi₅O₁₂ (structure by analogy)", "solid Eu₅Si₃O₁₃ from the Materials Project"]}, "unpaired_electrons": {"0": 6, "-1": 7}, "capture_of_a_carrier": {"charge_before": -1, "captures": "hole", "zero_phonon_line_eV": 2.35, "relaxation_energy_eV": null, "mean_phonon_energy_meV": null, "huang_rhys_factor": null, "classical_barrier_to_nonradiative_capture_eV": null, "emission_peak_if_radiative_eV": null, "emission_width_at_300_K_eV": null}}, "ground_state": {"method": "r²SCAN", "program": "our DFT code", "energy_above_hull_meV_per_atom": 0, "magnetic_order": "none"}, "notes_on_the_results": {"notes": ["Charges from +2 to −2 were calculated, in a supercell of 66 atoms whose images lie 10.1 Å apart. There, at one mean-value k-point, away from Γ, VASP relaxed 15 defect structures with PBEsol, and then, with r²SCAN, the best at each charge that the defect held. A relaxation stops, often at its first step in the second functional, once it is predicted to gain under 4 meV more in the first or 8 meV in the second, and that gain is counted. One that runs out of steps may have up to 50 meV left. The size correction (after Kumagai and Oba) uses a static permittivity of 42.", "Aligned by the mean electrostatic potential, HSE06's valence-band top lies 0.53 eV below r²SCAN's, and its conduction-band bottom 0.20 eV above r²SCAN's, whose gap is 2.88 eV with the supercell's settings. These values leave out spin–orbit coupling, which narrows the ground state's gap by 0.35 eV. Unless it is said below, a deep level stays put while those edges move, so its depth changes by that edge's shift.", "The formation energies and levels are from single points in our DFT code with r²SCAN, at the same k-point, on the structures that VASP relaxed: the perfect cell's and the defect's at charges of 0, −1 and −2. The elements' energies are our DFT code's too, as the chemical potentials are. The structures, the spins, the orbitals that decide which states count and the relaxation that follows a capture are VASP's. So are r²SCAN's own gap and band edges above. Any other structure's energy is VASP's, plus the two codes' difference at the nearest of those charges.", "At a charge of 0, with six unpaired electrons and 97% of the atoms' spin on one Eu, it has 5 O at 2.18 to 2.51 Å, where Bi had 4 O at 2.08 to 2.61 Å. At a charge of −1, with seven unpaired electrons and 97% of the atoms' spin on one Eu, it has 6 O at 2.28 to 2.72 Å, where Bi had 5 O at 2.08 to 2.66 Å, and lies 0.3 Å off the site.", "At a charge of −1 the defect can capture a hole from the valence-band top, which frees 2.35 eV. The energy that the atoms then give to phonons is uncertain, since before they move the captured carrier may lie partly in a band, so it isn't given, and nor is what follows from it. Any error in HSE06's gap passes into these energies. Transitions within Eu's own d or f shells weren't calculated.", "O₂ is taken as no richer than at 1000 K and 1 bar, and all else is at 0 K. With the Fermi level less than 0.46 eV below the conduction-band bottom its energy is below zero, so it would form until it had pushed the Fermi level back.", "At a charge of −2, where it isn't stable, the last carriers may be the band's own, which only so small a cell holds near the defect. Each charge's spin was set by Hund's rule. An electron that might trap itself beside it wasn't sought. Only the nearest neighbours are listed, so longer bonds may be left out. In such a compound of Bi, HSE06's gap may be too wide as well as too narrow, and the levels' depths err with it. The edges' error also passes into the formation energies of charged states, and of those with a shallow or localised carrier.", "The remaining notes are on the crystal's structure and ground state.", "The ground state's band edges weren't searched for again with spin–orbit coupling, so its gap with that may be too wide.", "Without spin–orbit coupling, a wide gap in r²SCAN of an oxide of Bi is typically within about 10% of the measured edge of absorption."]}, "run_times": {"this_property": ["Our DFT code, r²SCAN single point (33 atoms, 5×5×5 k-mesh): 23 s on 16 vCPUs (AMD EPYC).", "Our DFT code, r²SCAN single point, 4 runs (66 atoms, 1 k-point): from 23 s to 1.7 min (spin-polarised) on 4 vCPUs (Intel Xeon), summing to 4.2 min.", "Our DFT code, HSE06 single point with band energies (33 atoms, 3×3×3 k-mesh, bands at 2 k-points): 2.2 min on 16 vCPUs (AMD EPYC).", "Our DFT code, r²SCAN single point with band energies (33 atoms, 32 k-points, bands at 4 k-points): 27 s on 4 vCPUs (AMD EPYC).", "Our DFT code, r²SCAN DFPT Γ-point phonons, permittivity and Born charges with their ground state (33 atoms, 3×3×3 k-mesh, further k-points of its own for the field's response): 2.7 min on 16 vCPUs (AMD EPYC).", "pydefect, finite-size charge corrections, 19 runs: 2 to 3 s each on 4 vCPUs, summing to 42 s.", "Its runs, timed or not, include those on the perfect crystal, and any on an element, but not those behind its hull of competing phases."]}}